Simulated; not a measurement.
{"material": "amorphous SiO₂/largely crystalline HfO₂ with an oxide layer of 50% Mg and 50% Sm", "family": "dipole layers between amorphous silica and largely crystalline hafnia", "design": {"dopant": "Mg", "codopant": "Sm", "share": 50}, "added_cations_1e14_per_cm2": {"Mg": 3.63, "Sm": 3.63}, "method": "Learned potentials made this structure. NEP89 quenched the two films, and PET-MAD relaxed them, and then, with every mass set to 25 u, melted the middle of the stack at 5000 K, held it at 3200 K for 4.5 ps, cooled it to 1400 K in 9 ps and then to 100 K, and relaxed it. r²SCAN in our DFT code at 500 eV (PAW, Γ point, dipole correction) then relaxed it for up to 12 steps, towards 0.12 eV/Å. Atoms tagged 0 stayed where the potentials put them, and those tagged 2 moved as one body. The undoped stacks' and crystalline oxides' values were calculated beforehand in our DFT code, with the same PAW files. A threshold shift is the vacuum step of a blank, which is the same stack with a layer of HfO₂, less this stack's. The learned potential is poor for open 4f shells, so it melted Y in place of Sm, and only the DFT relaxation tells the two apart. There Sm is trivalent, with its 4f electrons held in the core, so their levels are left out of the gap.", "check_against_measurements": {"summary": "This method missed its check against measured shifts twice. At first, against the stack with no layer, only three of La, Al, Y, Mg and Sc had the right sign, where four were asked. The blank was brought in after that, and Ti, Ta, Sr and three lanthanides were tried, the last with Y standing in for them in the melt. Differences between layers were then 0.32 V off (root mean square), where 0.25 was allowed and predicting no change gives 0.44. Against the blank, ten of the 11 shifts were too negative, and two of the three measured as positive weren't reproduced. The most negative shift was about twice the largest reported for it, and for the four new elements with negative measured shifts, differences were no better than predicting none. So the check supports a large change's direction, and not its size. Most measured doses are unknown, and two values are inferred from abstracts. The other elements, and the gap, thickness and energy, are unchecked.", "properties": {"threshold shift": {"bar": "missed, with differences between layers 0.32 V off, where 0.25 was allowed and predicting no change gives 0.44, and two of three measured positive shifts not reproduced", "least_change_taken_as_resolved": "0.75 V"}}}, "limits": "There is no silicon channel, gate metal or fixed charge, and the layer was put at the interface by hand. The potentials have no explicit long-range electrostatics. PET-MAD's energies favour large dipoles more than r²SCAN's do, so it probably exaggerates differences between layers. The slab's free faces can set its gap. The melt's height is fixed by an assumed volume for each oxide, which the added thickness mostly repeats.", "caution": "Some of these results are doubtful; see the notes after them.", "zero_of_the_shifts": "The blank only adds HfO₂ to HfO₂, which should shift nothing, yet its vacuum step lies 0.26 ± 0.05 V from that of the stack with no layer, for an unknown cause. So the zero of these shifts is unsure by about that much, and those from the blank were mostly more negative than the measured ones.", "cells": 128, "threshold_shift_V": {"mean": -0.436, "standard_error": 0.072}, "added_thickness_angstrom": {"mean": 2.145, "standard_error": 0.021}, "slab_gap_r2SCAN_plus_HSE06_opening_eV": {"mean": 4.933, "standard_error": 0.043}, "energy_per_cation_from_crystalline_oxide_eV": {"mean": -0.046, "standard_error": 0.03}, "single_cells_shifts_V": [-0.5, -1.55, -0.82, -0.78, -0.0, 0.19, 1.31, -0.99, -0.71, -1.79, -0.59, -0.69, -1.12, -0.38, 0.93, -0.35, -0.44, -1.69, 0.28, -1.13, -0.81, 0.96, -0.57, 0.43, -0.47, -0.02, -0.9, -0.42, -2.34, 0.05, -0.39, -0.8, -0.21, 0.71, 1.32, 0.28, -0.56, -0.83, -0.65, -0.78, -1.77, 0.37, -0.34, -0.52, -0.43, -0.67, 0.98, 0.73, 0.69, -1.32, -0.82, 0.48, -0.64, -0.26, -0.54, -0.69, -2.09, -0.74, -0.53, -1.11, 0.24, -0.75, -0.38, -0.04, -0.55, -0.23, -2.11, -1.4, 0.24, -1.85, -1.14, 0.82, -0.1, -1.41, -0.26, 0.3, -0.79, -1.65, -1.56, -1.05, -0.88, -0.62, 0.23, -1.52, -0.33, -1.5, -0.71, 0.84, -0.36, -0.74, -0.02, 0.46, 0.73, -0.75, 0.68, -0.48, -1.58, -1.14, -0.04, -0.75, 0.06, -1.41, 1.35, -1.07, 1.46, -1.16, 1.06, -1.47, -0.19, 0.83, -0.31, -1.32, -1.13, -0.67, -0.83, 0.18, -0.62, 0.38, -0.74, -0.37, -0.64, 0.48, 1.06, -1.16, -1.08, -0.87, -0.41, 0.98], "report": "Means over 128 cells, each ± its standard error. Of its oxygens, 53% also bind Si and 55% Hf. Its depths have a standard deviation of 2.4 Å.\nSm: effective coordination number 5.4, with Sm–O bonds of 2.33 Å. Of its oxygens, 49% also bind Si and 60% Hf. Its depths have a standard deviation of 1.9 Å.\nAgainst the stack with no layer, Si–O–Si bridges change by −3.3 ± 0.2 a cell, and oxygens on just one Si by +6.6 ± 0.4. Against the blank, whose HfO₂ itself opens about two bridges, they change by −1.2 ± 0.2 and +2.5 ± 0.4.\nThickness added to the stack with no layer: +2.15 ± 0.02 Å. The melt was held 2.18 Å taller, by an assumed 30.1 Å³ for each added cation with its oxygen, so this thickness mostly repeats an input.\nGap of the whole slab: 4.93 ± 0.04 eV, against 5.09 in the blank. It is r²SCAN's mean of 3.92 eV, plus the 1.01 eV that HSE06 adds in 4 of the cells.\nIn r²SCAN the highest filled state lies 95% on O, with 28% in the two unmelted outer layers. In r²SCAN the lowest empty state lies 48% on O, 41% on Hf, with 58% in the two unmelted outer layers. A state's shares are as our DFT code divides it among the atoms, and another division would give other shares.\nEnergy to take in a cation from MgO (space group 225, relaxed in r²SCAN in VASP) and Sm₂O₃ (space group 206, relaxed in r²SCAN in VASP): −0.05 ± 0.03 eV. It includes what the fast quench leaves in the glass.\nThe learned potential is poor for open 4f shells, so it melted Y in place of Sm, and only the DFT relaxation tells the two apart. There Sm is trivalent, with its 4f electrons held in the core, so their levels are left out of the gap.\nr²SCAN's root mean square force on the melted atoms was 0.44 eV/Å before it relaxed them. The largest force left in a cell has a median of 0.11 eV/Å, and is at most 1.55.", "notes_on_the_results": {"known_limit": "Where our DFT code holds a lanthanide's 4f shell in the core, it uses pslibrary's PAW files with an added f projector. That projector was set by agreement with VASP, so a repeat in VASP isn't wholly independent. "}, "run_times": ["melt and quench of 2 cells with the learned potential PET-MAD, 64 runs (162 atoms): 2,073 to 5,385 s each on 4 vCPUs (AMD EPYC, Intel Xeon).", "r²SCAN relaxation in our DFT code, 128 runs (162 atoms): 126 to 837 s each on 16 vCPUs (AMD EPYC, Intel Xeon).", "HSE06 single point in our DFT code, 4 runs (162 atoms): 454 to 574 s each on 16 vCPUs (AMD EPYC)."]}